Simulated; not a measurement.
{"formula": "EuAgSeF", "space_group": "P4/nmm", "property": "a calculation that gave no result", "of": {"calculation": "the spins' linear response", "settings": {"transition": "Curie", "functional": "r2SCAN+U"}}, "method": {"name": "the spins' linear response, for the crystal as relaxed in r²SCAN", "program": "dft"}, "notes": ["The remaining notes are on the crystal's structure and ground state.", "r²SCAN can make the volume of a compound of divalent Eu 5% too small.", "r²SCAN can choose the wrong magnetic order in a metal."], "caution": "The crystal's structure or ground state is in some doubt; see the notes after the results.", "structure": {"origin_choice": 2, "cell": {"a": 4.114, "c": 9.318}, "sites": [["Ag", "2a", 0.75, 0.25, 0], ["Eu", "2c", 0.25, 0.25, 0.3475], ["Se", "2c", 0.25, 0.25, 0.7974], ["F", "2b", 0.75, 0.25, 0.5]], "relaxed_in": "r²SCAN", "starting_structure": "a measured one from the Crystallography Open Database"}, "ground_state": {"method": "r²SCAN", "program": "dft", "energy_above_hull_meV_per_atom": 16, "magnetic_order": "ferromagnetic", "kind_of_order_is_decided_in_this_method": false}, "notes_on_the_results": {"notes": ["The calculation in r²SCAN+U (U = 5.4 eV on Eu) gave no ordering temperature. The response couldn't be completed, as happens where a moment dies on the finer mesh or the state is unstable, so there are no values.", "The remaining notes are on the crystal's structure and ground state.", "Going by its formulas, the lowest mixture of competing phases holds more trivalent Eu than the crystal does. r²SCAN binds that ion too weakly, and so puts the crystal too low against that mixture.", "The magnetic order is undecided, since the lowest states are too close to rank with confidence.", "r²SCAN puts europium's filled 4f states too high, which often closes a gap, and then makes its magnetic order unreliable. In that functional the crystal's electrons nearly fill whole bands, so the real one may well be a semiconductor."]}, "run_times": {"this_calculation": ["r²SCAN+U single point (8 atoms, 100 k-points, spin-polarised, light settings): 14 s on 4 vCPUs (AMD EPYC).", "r²SCAN+U single point with exchange couplings, stopped by an error (8 atoms, 128 k-points, spin-polarised): 53 s on 16 vCPUs (AMD EPYC).", "Together these used 15 vCPU-minutes."]}}